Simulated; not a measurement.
{"formula": "C24H24O18Yb2", "space_group": "P-1", "property": "refractive index and optical absorption", "method": {"name": "r²SCAN+rVV10 by independent particles, moved to HSE06's gap, without excitons, local fields, phonons or spin–orbit coupling", "program": "dft", "known_error": "We have no test on compounds of ytterbium, and in our tests on 54 other crystals with direct gaps over 1.2 eV, it missed the refractive index measured below the gap by 3% on average."}, "notes": ["Spin–orbit coupling, which is left out, splits a partly filled f shell, and may change the gap and this spectrum markedly.", "The onsets share the error of HSE06's gap. We have no test on such magnets, and in our tests on 44 magnetic insulators of 3d metals HSE06 missed the measured gap by 0.7 eV on average.", "Coordinates of k are in the reciprocal axes of the conventional cell.", "The remaining notes are on the crystal's structure and ground state.", "r²SCAN binds trivalent Yb too weakly, by about 0.6 eV for each Yb atom beyond its usual error, and divalent YbCl₂ by 0.4, in our tests against measurement. It also puts Yb's filled 4f levels too high, which narrows the gap of a compound of divalent Yb or closes it.", "Beside the open 4f shell of trivalent Ce, Eu or Yb, the gap in r²SCAN+rVV10 usually opens at the 4f levels, and was 4 to 8 times too narrow in our tests on five oxides.", "r²SCAN+rVV10 can choose the wrong magnetic order, or give one to a crystal that really has none."], "caution": "Some of these results are doubtful; see the notes after them.", "values": {"refractive_index_at_long_wavelengths": 1.64, "electronic_permittivity": 2.68, "refractive_index_at_589_nm": 1.66, "refractive_index_at_589_nm_by_polarisation": {"at 32° from b": 1.55, "at 49° from a": 1.65, "at 38° from c": 1.76}, "birefringence_at_long_wavelengths": 0.197, "birefringence_at_589_nm": 0.212, "abbe_number": 45, "onset_of_direct_absorption_at_1_per_μm_eV": 3.99, "onset_above_band_gap_eV": 0.2, "onset_of_direct_absorption_at_10_per_μm_eV": 6.74, "direct_absorption_at_589_nm_per_μm": 0, "efficiency_of_an_ideal_solar_cell_0.5_μm_thick_by_direct_absorption_percent": 0.0}, "structure": {"cell": {"a": 7.87, "b": 9.044, "c": 10.423, "alpha": 71.35, "beta": 72.39, "gamma": 75.39}, "sites": [["Yb", "2i", 0.2342, 0.1994, 0.4959], ["H", "2i", 0.0243, 0.4545, 0.6262], ["H", "2i", 0.1166, 0.7446, 0.8479], ["H", "2i", 0.0579, 1.0055, 0.1715], ["H", "2i", 0.1007, 0.8864, 0.6146], ["H", "2i", 0.2041, 0.6089, 0.0724], ["H", "2i", 0.1568, 0.1133, 0.9129], ["H", "2i", 0.2042, 0.5129, 0.5275], ["H", "2i", 0.3127, 0.8461, 0.5877], ["H", "2i", 0.3881, 0.2622, 0.0983], ["H", "2i", 0.4632, 0.6652, 0.4928], ["H", "2i", 0.4644, 0.4399, 0.3781], ["H", "2i", 0.5262, 0.6414, 0.1602], ["C", "2i", 0.0654, 0.638, 0.9149], ["C", "2i", 0.0494, 0.4243, 0.1254], ["C", "2i", 0.1144, 0.5626, 0.04], ["C", "2i", 0.1064, 0.3438, 0.2578], ["C", "2i", 0.1806, 0.9497, 0.1113], ["C", "2i", 0.2183, 0.7481, 0.3338], ["C", "2i", 0.2343, 1.0084, 0.9679], ["C", "2i", 0.2846, 0.8167, 0.181], ["C", "2i", 0.389, 0.9303, 0.8919], ["C", "2i", 0.4438, 0.743, 0.1058], ["C", "2i", 0.4388, 0.9863, 0.7362], ["C", "2i", 0.4929, 0.7975, 0.9617], ["O", "2i", 0.0555, 0.794, 0.3896], ["O", "2i", 0.0798, 0.2047, 0.3246], ["O", "2i", 0.1513, 0.4181, 0.5879], ["O", "2i", 0.1854, 0.4161, 0.3034], ["O", "2i", 0.2113, 0.9333, 0.5806], ["O", "2i", 0.3248, 0.6436, 0.3997], ["O", "2i", 0.3562, 0.1186, 0.6798], ["O", "2i", 0.444, 0.1026, 0.3309], ["O", "2i", 0.4933, 0.3299, 0.4298]], "relaxed_in": "r²SCAN+rVV10", "starting_structure": "a measured one from the Crystallography Open Database"}, "ground_state": {"method": "r²SCAN+rVV10", "program": "dft", "energy_above_hull_meV_per_atom": 126, "magnetic_order": "ferromagnetic", "kind_of_order_is_decided_in_this_method": false}, "notes_on_the_results": {"notes": ["The shift to HSE06's gap, of 3.08 eV, is probably set by d or f levels. It would then be false for the other transitions, and this spectrum far from the real one.", "Every transition is moved up by 3.08 eV, which makes the least direct gap 3.79 eV, as in HSE06. That is also its band gap.", "The transition across r²SCAN+rVV10's least direct gap, at the zone-boundary point k = (0.5, 0.5, 0.5), is forbidden or nearly so: its Kane energy 2|p|²/m is under 0.01 eV. The first transition at that point whose mean Kane energy is 1 eV or more lies 2.97 eV higher.", "Some polarisation reaches 1 per μm at 3.95 eV, and each has done so by 5.26 eV. But they don't all reach it at once until 6.57 eV.", "Up to 11 eV, the mean ε₂, smoothed by 0.1 eV, has peaks of 0.20 at 4.7 eV, 5.2 at 7.2 eV, 4.0 at 8.6 eV and 1.1 at 9.8 eV.", "The shift exceeds the gap that it corrects, so the strength of the absorption near the edge is uncertain. Where that absorption is strong, the index is uncertain too, even at long wavelengths. In a magnet one shift for all transitions is crude, and those within an ion's own shell, which colour many such crystals, are missing. Local fields would lower the index and the absorption most for light polarised perpendicular to its layers. In our tests on four layered semiconductors, that index less the one within the layers was 0.2 to 0.6 too high, so a large birefringence may be half the real one, and a small one many times too small or of the wrong sign. r²SCAN+rVV10 misplaces the f levels of Yb, so the transitions from or to them are unreliable.", "The remaining notes are on the crystal's structure and ground state.", "Its volume ends 5% smaller than in the measured structure from which it began. The calculation leaves out thermal and zero-point expansion.", "The magnetic order is undecided, since the lowest states are too close to rank with confidence."]}, "run_times": {"this_property": ["HSE06 single point with band energies (68 atoms, 12 k-points, bands at 7 k-points, spin-polarised): 34 min on 32 vCPUs (AMD EPYC).", "r²SCAN+rVV10 single point with independent-particle optics, 2 runs (68 atoms, 64 k-points, spin-polarised): 8.7 min (1 k-point for the optics, 91 empty bands) and 88 min (172 empty bands, k·p interpolation between the k-points) on 16 vCPUs (AMD EPYC).", "Together these used 44 vCPU-hours."]}}